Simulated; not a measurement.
{"formula": "SrBiO2(NO3)", "space_group": "Cm", "property": "Bader charges", "method": {"name": "r²SCAN, with Bader's analysis of the density", "program": "our DFT code", "known_error": "In our tests on over 100 crystals, our DFT code's and VASP's mean charges of an element differed by 0.01 e in the median, and by about 0.3 e at most, in perchlorates, where our DFT code's match a calculation with all the electrons."}, "notes": ["Sites are numbered by element in the order of the structure's list, and are given only where an element's atoms differ by 0.05 e or more.", "A Bader charge is not an oxidation state: in a salt it's usually smaller, and in an alloy it also counts how the atoms share the space.", "Our own script averages the atoms' charges, and gives any maximum of the density on a bond between two like atoms of a non-metal or metalloid to those atoms.", "The values leave out spin–orbit coupling."], "caution": "The crystal's structure or ground state is in some doubt; see the notes after the results.", "structure": {"cell": {"a": 5.688, "b": 14.468, "c": 5.83, "beta": 90.49}, "sites": [["Sr", "4b", 0, 0.1569, 0], ["Bi", "4b", -0.0013, 0.3187, 0.4971], ["N", "2a", 0.479, 0, 0.0293], ["N", "2a", 0.9817, 0, 0.5257], ["O", "2a", 0.0501, 0, 0.7326], ["O", "2a", 0.2827, 0, 0.1253], ["O", "4b", 0.0749, 0.4246, 0.9819], ["O", "4b", 0.2475, 0.2484, 0.7278], ["O", "4b", 0.2476, 0.2493, 0.2672], ["O", "4b", 0.4475, 0.4249, 0.4265]], "relaxed_in": "r²SCAN", "starting_structure": "a calculated one from the Alexandria database"}, "values": {"mean_charges_e": {"Sr": 1.67, "Bi": 1.84, "N": 0.89, "O": -0.88}, "charges_of_unlike_sites_e": {"O1": -0.64, "O2": -0.6, "O3": -0.61, "O4": -1.3, "O5": -1.29, "O6": -0.6}, "mean_basin_volumes_Å3": {"Sr": 17.1, "Bi": 23.3, "N": 6.0, "O": 14.7}}, "ground_state": {"method": "r²SCAN", "program": "our DFT code", "energy_above_hull_meV_per_atom": 0, "magnetic_order": "none"}, "notes_on_the_results": {"notes": ["The remaining notes are on the crystal's structure and ground state.", "Learned potentials relaxed some other structures of this formula and put them higher, and DFT didn't calculate them, so one may still be lower.", "Without spin–orbit coupling, a wide gap in r²SCAN of an oxide of Bi is typically within about 10% of the measured edge of absorption."]}, "run_times": {"this_property": ["Our DFT code, r²SCAN single point with Bader charges (16 atoms, 160 k-points): 14 s on 16 vCPUs (AMD EPYC)."]}}